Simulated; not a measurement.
{"formula": "CuMnIrS4", "space_group": "Imma", "property": "magnetic moments under pressure", "method": {"name": "r²SCAN, from cells of slightly less and more volume with the shape and atoms relaxed, at 0 K", "program": "dft", "known_error": "In our tests of r²SCAN on three strongly magnetic metals, the net moment's fall with pressure was within 12% of the measured one in two of them, but three times too small in YFe₂, and in 29 crystals whose d ln m/d ln V was 1 or more, another meta-GGA found no magnetic order in half, and typically differed by a factor of two in the rest."}, "notes": ["The values leave out spin–orbit coupling.", "The remaining notes are on the crystal's structure and ground state.", "Without a U, r²SCAN can turn an insulating sulfide or selenide with moments into a metal, as r²SCAN did GaV₄S₈ in our tests, though most such metals had no gap in HSE06 either.", "r²SCAN can give a metal moments that are too large, or that the real one lacks, and can choose the wrong order."], "values": {"log_moment_slope_with_log_volume": 1.4, "hydrostatic_bulk_modulus_GPa": 102}, "structure": {"cell": {"a": 6.867, "b": 7.08, "c": 9.767}, "sites": [["Cu", "4e", 0, 0.25, 0.628], ["Mn", "4c", 0.25, 0.25, 0.25], ["Ir", "4a", 0, 0, 0], ["S", "8h", 0, 0.0171, 0.243], ["S", "8i", 0.2298, 0.25, 0.0068]], "relaxed_in": "r²SCAN", "starting_structure": "a calculated one from the Alexandria database"}, "ground_state": {"method": "r²SCAN", "program": "dft", "energy_above_hull_meV_per_atom": 0, "magnetic_order": "ferromagnetic"}, "notes_on_the_results": {"notes": ["With 2% less and more volume (steps of 0.02 in ln V), and the shape and atoms relaxed, in the same magnetic order, the pressure changes by +2.16 and −1.94 GPa, which is a bulk modulus of 102 GPa. Each 1% of volume changes a by 0.39%, b by 0.27% and c by 0.34%.", "The integral of the spin density's size, which is 0.59 μB per atom, changes by −2.76% when squeezed and by +2.85% when stretched, so d ln m/d ln V is 1.40. The net moment changes by −0.001 and 0.000 μB per formula unit."]}, "run_times": {"this_property": ["r²SCAN relaxation in a fixed cell, 6 runs (14 atoms, 7×7×7 k-mesh, spin-polarised): from 23 s (2 steps) to 42 s (4 steps) on 16 vCPUs (AMD EPYC), summing to 3.3 min."]}}